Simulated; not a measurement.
{"formula": "Ba3ZnB5O10(PO4)", "space_group": "Pmn2_1", "property": "spin–orbit splittings at the band edges", "method": {"name": "r²SCAN with spin–orbit coupling", "program": "dft", "known_error": "In our tests on 11 semiconductors with no atom heavier than tellurium, r²SCAN's split-off energies were typically 5% under the measured ones (in Carrier and Wei, arXiv:cond-mat/0403409), while its gaps are usually too narrow, and its spin splittings have had only one test against measurement (Sakano et al., arXiv:1205.3005)."}, "notes": ["The bands, and so the gap, were made self-consistent with spin–orbit coupling, with no atom moved.", "Coordinates of k are in the reciprocal axes of the conventional cell.", "The remaining notes are on the crystal's structure and ground state.", "The gap in r²SCAN is typically 20 to 30% too narrow, by our tests."], "structure": {"cell": {"a": 10.372, "b": 7.083, "c": 8.222}, "sites": [["Ba", "2a", 0, 0.0286, 0], ["Ba", "4b", 0.2305, 0.4357, 0.2133], ["Zn", "2a", 0, 0.2406, 0.6081], ["B", "2a", 0, 0.5927, 0.4352], ["B", "4b", 0.1224, 0.8989, 0.4503], ["B", "4b", 0.2377, 0.0523, 0.7006], ["P", "2a", 0, 0.5663, 0.9362], ["O", "2a", 0, 0.3895, 0.0456], ["O", "2a", 0, 0.4025, 0.4178], ["O", "2a", 0, 0.5208, 0.7536], ["O", "2a", 0, 0.9708, 0.5102], ["O", "4b", 0.1157, 0.689, 0.4334], ["O", "4b", 0.1231, 0.6812, 0.9762], ["O", "4b", 0.1538, 0.1898, 0.7386], ["O", "4b", 0.1538, 0.9878, 0.2929], ["O", "4b", 0.2276, 0.9303, 0.5688]], "relaxed_in": "r²SCAN", "starting_structure": "a calculated one from the Materials Project"}, "values": {"r²SCAN_gap_without_the_coupling_eV": 5.57, "r²SCAN_gap_with_the_coupling_eV": 5.57, "valence_top_at": "zone-boundary point k = (0.5, 0, 0.5)", "conduction_bottom_at": "Γ", "valence_spin_splitting_meV": 0, "conduction_spin_splitting_meV": 0, "conduction_spin_splitting_coefficient_α_eV_Å": "under 0.05"}, "ground_state": {"method": "r²SCAN", "program": "dft", "energy_above_hull_meV_per_atom": 0, "magnetic_order": "none"}, "notes_on_the_results": {"notes": ["Without the coupling, neither edge is a threefold level that lies clear of the other bands, so no split-off energy is given.", "Spins at the valence edge: the band's two branches lie within 1 meV of each other. At the zone-boundary point k = (0.5, 0, 0.5) the level is fourfold, or nearly, so no one linear coefficient describes it.", "Spins at the conduction edge: the band's two branches lie within 1 meV of each other. Near Γ they have no splitting that is linear in k, or one with a coefficient under 0.05 eV Å. The fit gives about 0.010, which is too small to be resolved here."]}, "run_times": {"this_property": ["r²SCAN+SOC single point with band energies (48 atoms, 24 k-points, with a search for the band edges over many further k-points): 4.8 min on 16 vCPUs (AMD EPYC)."]}}